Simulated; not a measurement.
{"formula": "CaGeIrO5", "space_group": "C2/c", "property": "a calculation that gave no result", "of": {"calculation": "magnetocrystalline anisotropy", "settings": {"functional": "r2SCAN", "self-consistent": false}}, "method": {"name": "magnetocrystalline anisotropy, for the crystal as relaxed in r²SCAN", "program": "dft"}, "notes": ["The remaining notes are on the crystal's structure and ground state.", "The ground state's two gaps alone don't show whether spin–orbit coupling has inverted the bands.", "With spin–orbit coupling a gap in r²SCAN is usually too narrow, unless the bands are inverted, so it needn't be nearer the real one than the gap without.", "r²SCAN can choose the wrong magnetic order, or give one to a crystal that really has none."], "caution": "The crystal's structure or ground state is in some doubt; see the notes after the results.", "structure": {"cell": {"a": 6.693, "b": 9.03, "c": 7.065, "beta": 114.79}, "sites": [["Ca", "4e", 0, 0.3369, 0.25], ["Ge", "4e", 0, 0.6877, 0.25], ["Ir", "4a", 0, 0, 0], ["O", "4e", 0, 0.0818, 0.25], ["O", "8f", 0.115, 0.2093, 0.6105], ["O", "8f", 0.1845, 0.438, 0.9307]], "relaxed_in": "r²SCAN", "starting_structure": "a calculated one from the Alexandria database"}, "ground_state": {"method": "r²SCAN", "program": "dft", "energy_above_hull_meV_per_atom": 50, "magnetic_order": "antiferromagnetic"}, "notes_on_the_results": {"notes": ["The anisotropy is not settled, since second variation couldn't be solved, and self-consistent runs alone aren't made for an order of so low a symmetry. The finest k-mesh has 84 points, with a smearing of 0.05 eV.", "The remaining notes are on the crystal's structure and ground state.", "In r²SCAN, a gap as narrow as this crystal's is often half the real one, or less.", "Spin–orbit coupling takes the ground state's largest spin moment from 0.21 to 0.11 μB."]}, "run_times": {"this_calculation": ["r²SCAN single point with force-theorem magnetic anisotropy, stopped by an error (16 atoms, 84 k-points, spin-polarised): 47 s on 16 vCPUs (AMD EPYC).", "r²SCAN single point (16 atoms, 84 k-points, spin-polarised): 28 s on 16 vCPUs (AMD EPYC).", "pymatgen, Ewald sums of magnetic dipoles: 1 s on 4 vCPUs (AMD EPYC).", "Together these used 20 vCPU-minutes."]}}